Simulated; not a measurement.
{"material": "amorphous Ta₈₈Zr₁₂ oxide", "nominal_atomic_percent": {"O": 70.93, "Ta": 25.58, "Zr": 3.49}, "how_its_cells_were_made": "The learned potential PET-MAD-S 1.6 cooled 6 melts of about 102 atoms (starting temperature 4200 to 4500 K) at 91 to 98 K/ps, with its pressure corrected to DFT's, to 45% of their starting temperature, and then to 300 K in a few ps. VASP, in r²SCAN+rVV10 without spin, then relaxed each glass's atoms and volume at 0 K. Springs kept the hot anions from pairing. So fast a quench leaves more disorder than a real glass has, and the composition may really crystallise or unmix.", "cell": "Number 2 of 6. One cell's values scatter about the glass's.", "atoms_in_the_cell": {"O": 73, "Ta": 26, "Zr": 4}, "structure": {"method": "A learned potential's quench, last relaxed in r²SCAN+rVV10 by our DFT code.", "cubic_cell_side_angstrom": 11.252, "positions_angstrom": {"O": [[5.72, 1.37, 10.35], [0.06, 8.63, 7.66], [6.68, 5.17, 5.65], [5.71, 3.22, 2.97], [4.32, 2.28, 0.96], [9.55, 7.05, 1.38], [2.68, 3.05, 7.45], [0.59, 2.3, 1.41], [8.42, 9.31, 1.17], [6.02, 7.9, 10.78], [4.2, 1.62, 5.57], [2.97, 3.23, 3.57], [4.93, 0.27, 7.98], [10.85, 0.08, 6.6], [3.61, 7.24, 0.32], [3.7, 3.76, 9.77], [8.52, 8.3, 10.13], [10.41, 11.13, 0.61], [6.75, 0.7, 5.03], [2.45, 4.37, 1.19], [4.68, 10.41, 10.4], [1.19, 4.1, 5.47], [7.92, 4.83, 2.5], [2.8, 1.07, 9.72], [8.51, 4.94, 8.43], [0.17, 5.14, 2.71], [1.99, 6.58, 4.49], [4.35, 5.72, 2.88], [10.02, 4.19, 0.08], [7.84, 3.11, 4.46], [7.85, 5.72, 10.87], [0.88, 11.25, 3.19], [1.22, 3.96, 10.31], [5.78, 9.7, 1.44], [5.63, 9.76, 5.94], [6.53, 3.81, 9.32], [1.54, 1.6, 5.28], [9.16, 2.35, 9.41], [6.71, 9.56, 8.56], [10.71, 7.32, 3.97], [3.03, 10.72, 1.38], [0.9, 6.2, 0.58], [6.54, 7.13, 1.87], [1.05, 8.66, 2.16], [6.45, 3.08, 6.96], [4.9, 4.77, 0.52], [5.16, 7.41, 5.18], [7.01, 9.45, 3.9], [7.27, 3.21, 0.3], [10.94, 8.6, 10.7], [11.11, 6.5, 6.35], [9.42, 2.3, 6.56], [3.75, 8.45, 2.88], [7.79, 7.09, 4.37], [6.81, 7.35, 7.33], [9.3, 11.01, 3.1], [4.09, 8.77, 8.36], [7.78, 11.02, 10.49], [2.34, 10.89, 7.29], [7.84, 0.73, 7.73], [9.53, 2.22, 2.46], [9.99, 10.79, 9.06], [9.72, 4.87, 4.9], [4.83, 0.16, 3.12], [5.19, 6.09, 8.76], [8.83, 8.8, 6.02], [1.98, 9.66, 9.7], [3.87, 4.75, 5.62], [1.86, 6.69, 9.39], [0.64, 9.38, 5.06], [0.4, 1.94, 8.54], [2.97, 10.46, 4.67], [6.92, 0.81, 1.79]], "Ta": [[9.37, 9.96, 10.62], [7.99, 5.21, 4.31], [0.01, 7.07, 2.03], [3.83, 6.28, 4.57], [10.61, 8.27, 5.87], [10.73, 0.8, 2.17], [7.64, 10.41, 2.48], [0.46, 4.09, 0.92], [6.89, 8.33, 5.57], [2.36, 9.89, 2.86], [2.85, 3.0, 5.5], [4.93, 0.01, 4.92], [1.28, 11.09, 5.8], [5.65, 7.94, 8.88], [2.06, 2.65, 9.13], [7.86, 7.33, 0.4], [9.99, 1.2, 8.01], [8.48, 3.97, 10.09], [5.35, 3.25, 10.67], [0.87, 8.26, 9.33], [7.6, 2.07, 6.02], [6.59, 0.09, 8.99], [0.26, 5.5, 4.78], [4.15, 3.82, 2.23], [3.5, 10.62, 8.91], [4.96, 7.98, 1.43]], "Zr": [[6.65, 5.1, 7.64], [7.62, 2.83, 2.3], [2.89, 5.56, 10.8], [4.93, 0.28, 0.9]]}}, "density": {"method": "The volume that VASP's r²SCAN+rVV10 gave after the learned potential's quench.", "known_error": "It was 4% from the measured density (root mean square) in 45 oxide glasses and dense films.", "g_per_cm3": 7.27}, "thermal_conductivity": {"method": "Calculated by the harmonic theory of Allen and Feldman, in r²SCAN+rVV10 without spin, by our plane-wave PAW DFT code. That relaxed the cell's atoms again at its volume, to 0.003 eV/Å, and found its force constants by perturbation theory, at 500 eV and Γ. They were interpolated to 4×4×4 wavevectors, with the long-ranged forces of the Born charges. A mode's diffusivity sums its couplings to the others by the heat flux, and we gave that sum's delta function a Gaussian's standard deviation of 1.1 meV, which is four spacings of the lower half of the modes. The modes have Bose–Einstein statistics, and the structure is frozen at every temperature. Anharmonicity, the long free paths of sound waves, any electrons' heat and a film's interfaces are left out.", "known_error": "It usually reads low, and it failed its check on films. For about 55 bulk oxide glasses at room temperature, it gave a median 0.8 of the measured value, and 0.65 to 1.1 for eight in ten. About a quarter of those were measured as diffusivities, which we multiplied by our own heat capacities. For 19 oxide and nitride films the median was 0.8 too, but that range was 0.5 to 1.6, and it predicted the changes between one laboratory's films no better than assuming none. In–Zn and In–Ga–Zn oxides read 0.45 to 0.75, and no oxide of Hf or Zr could be checked. Other temperatures are nearly unchecked, and the cold values can be much lower still, as Si₃N₄'s was at 100 K.", "cautions": ["Some of these results are doubtful; see the notes after them."], "at_300_k_w_per_m_k": 0.701, "along_x_y_and_z_at_300_k_w_per_m_k": [0.775, 0.699, 0.629], "by_temperature_w_per_m_k": {"100 K": 0.371, "150 K": 0.497, "200 K": 0.586, "250 K": 0.652, "300 K": 0.701, "400 K": 0.766, "500 K": 0.804, "600 K": 0.828}, "notes_on_the_results": {"cautions": ["In this cell, some interpolated modes away from Γ are imaginary, and are left out."]}}, "dielectric_response": {"method": "Perturbation theory in r²SCAN+rVV10 by our DFT code, on a shifted 2×2×2 mesh, with the ions' part from the harmonic modes at Γ. One soft mode can dominate that part in a cell.", "known_error": "These weren't themselves checked against measurements. In 356 oxide cells both constants were a median 2% above those of a method in VASP, whose static constant erred by about 25% against measured oxides. That one was 1.6 to 1.8 times too high for five of nine films with much La or Zr, and only 0.4 to 0.6 of the four highest measured constants, those of Nb₂O₅, SrTa₂O₆, LaLuO₃ and a bismuth borate.", "electronic_dielectric_constant": 4.34, "static_dielectric_constant": 20.4, "mean_born_charges_e": {"O": -2.55, "Ta": 6.29, "Zr": 5.6}}, "run_times": ["r²SCAN+rVV10 relaxation, perturbation theory with a field and Allen–Feldman sums in our DFT code (103 atoms): 670 s on 16 vCPUs (AMD EPYC)."]}